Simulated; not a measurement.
{"step": "Ti(CH3CH(CH3)O)2(NH)* → Ti(CH3CH(CH3)O)(NH)* + CH3CH(CH3)O*", "face": "TiN(100)", "about": "Part of a network of reactions for the thermal atomic layer deposition of TiN on itself. The slab was cut from the crystal at rev-vdW-DF2's lattice (a = 4.230 Å), and is 6.4 Å thick, with its lowest 50% of atoms held and N and Ti outermost. In rev-vdW-DF2 it had the lowest surface energy of 6 endings with the film's own formula, of 6 low-index faces that aren't polar, each in its smallest cell. In rev-vdW-DF2's tests of this slab with Cl, CO and an adatom, a finer k-mesh than the energies' moved an energy of adsorption by up to 0.03 eV (1.4%), a wider cell (where the site was the same) by 0.010 eV (0.5%), and more held layers by 0.12 eV (6.2%), where the percentages are of those energies' mean size. Its low work function can bring the program's warning of density in the vacuum, but 7.5 Å more vacuum moved the energies of NH₃, NH₂ and Br by under 0.001 eV (0.1% of their binding). Vibrations are taken on a rigid slab, so by the reduced mass the stretch of a bond to one of its N, other than H's, can be a quarter or more too low.", "method": "Plane-wave PAW DFT in our DFT code. rev-vdW-DF2 made the structures and vibrations, from starts that learned potentials proposed, and r²SCAN+rVV10, optB88-vdW and RPBE are single points on those structures. optB88-vdW is close kin to rev-vdW-DF2, so their agreement shows little, and RPBE has no dispersion, so it binds large fragments too weakly. A star marks what is adsorbed. Each fragment is alone in its cell on a clean face, where a film that grows is crowded and rough. Energies are electronic, with no zero-point energy unless they say so. The slab is Ti60N60, with its lowest 60 atoms held, in a cell of 1.34 nm² by 25 Å, with a dipole correction. Its k-mesh is 2×2 shifted for structures and 2×2 shifted for energies, which are extrapolated from a Gaussian smearing of 0.2 eV. Each energy had a search for lower electronic states. rev-vdW-DF2's also tested for a magnet, and the other methods have spin only where it found one. Wavenumbers are with the slab held still, so by the reduced mass the stretch of a bond to one of its atoms is too low, by up to about half where that atom is much the lighter. Reactants and products are each at their lowest found, and apart, from runs that aren't among those timed here. Atoms count as bonded within 1.22 times the sum of their covalent radii plus 0.1 Å, and hollows of different stacking aren't told apart.", "search": "The learned potential PET-MAD began 18 scans and 40 guesses with the bonds half made, and refined the lowest, which it also tried at 24 other places. Another learned potential climbed from 32 copies of the lowest tops. DFT tried 3 of the lowest paths, and a lower one may exist. Moves between sites and conformers are taken to be faster than the step. One calculator jumped between all these structures, which is the likely cause of any warning on its trajectory's energy.", "known_errors": ["Against 15 barriers of small molecules on Ru, Rh, Ir and NiAl, derived from measurements (three are those of functionals that match molecular beams, one of them RPBE), the mean absolute error was 0.41 eV (46% of the mean size) in rev-vdW-DF2, 0.50 (55%) in r²SCAN+rVV10, 0.35 (39%) in optB88-vdW and 0.16 (18%) in RPBE. On average rev-vdW-DF2 put the 7 from the gas 0.56 eV (77%) too low, the 5 splittings on the surface 0.29 eV (31%) too low and the 3 recombinations 0.28 eV (22%) too high. In rev-vdW-DF2, 29 differences between them of over 0.2 eV (0.87 on average) were 58% off, and 86% had the right sign. So rev-vdW-DF2 missed our pass mark (0.2 eV and 25%, with differences under 50% off and 85% right in sign). RPBE met it. Trends between faces are barely tested. No measured case had a halogen, a precursor or a large ligand, or was on Mo or a silicide.", "In all 26 whole reactions that were checked against tabulated enthalpies (of metal halides, carbonyls and RuO₄), all four methods put the way from the gaseous precursor to the film too far uphill, by a mean 1.6 to 1.9 eV a molecule (47% to 57% of the mean size). Their spread doesn't show this error, and how it's shared among the steps is unknown.", "A random 162 steps were searched again on PET-MAD alone, about three times as hard and from another seed. In rev-vdW-DF2 its top was over 0.1 eV lower (about 14% of a typical barrier) in 24, and that much higher in 11. Only 10 of the lower ones were converged saddles that lead to the products, and those were at most 0.5 eV lower.", "As a test of the program alone, VASP made r²SCAN+rVV10 single points on the same structures for 1099 steps of smaller fragments without spin. Its barriers differed from our DFT code's by a mean 0.004 eV (0.6% of their mean size), and by at most 0.03."], "outcome": "The top is a saddle that was converged on DFT's forces, with a negative curvature along its mode. DFT relaxations from its two sides gave the structures before and after it. Those could stop at 0.05 eV/Å, so either may be a shelf and no true minimum.", "top_above_the_reactants_eV": {"rev-vdW-DF2": 1.7, "r²SCAN+rVV10": 1.66, "optB88-vdW": 1.67, "RPBE": 1.72, "range": "0.06 eV, 4% of their mean size (0.04 eV without RPBE)"}, "reaction_energy_eV": {"rev-vdW-DF2": 1.16, "r²SCAN+rVV10": 1.12, "optB88-vdW": 1.13, "RPBE": 0.93, "range": "0.23 eV, 21% of their mean size (0.04 eV without RPBE)", "signs": "agree"}, "rates": {"about": "By transition-state theory, at kT/h over the highest in free energy of the top and the two sides, with no tunnelling, diffusion or count of equivalent paths. Where two fragments meet, a constant is per site, and is to be multiplied by both coverages. The adsorbate's atoms vibrate harmonically on a rigid slab, with imaginary modes and those under 50 cm⁻¹ raised to that, which understates the entropy of what is loosely bound.", "°C": [200, 300, 400], "forward": {"rev-vdW-DF2_zero_point_change_to_the_top_eV": -0.04, "rev-vdW-DF2_prefactor_over_the_top_at_300_°C_per_s": "2.7e+12", "log10_rate_constant_per_s": {"rev-vdW-DF2": [-5.3, -2.2, 0.0], "r²SCAN+rVV10": [-4.9, -1.8, 0.3], "optB88-vdW": [-5.0, -1.9, 0.2], "RPBE": [-5.6, -2.4, -0.2], "range": [0.7, 0.6, 0.5], "range_without_RPBE": [0.4, 0.4, 0.3]}}, "backward": {"rev-vdW-DF2_zero_point_change_to_the_top_eV": -0.02, "rev-vdW-DF2_prefactor_over_the_top_at_300_°C_per_s": "1.5e+12", "log10_rate_constant_per_s": {"rev-vdW-DF2": [6.6, 7.6, 8.3], "r²SCAN+rVV10": [6.6, 7.6, 8.3], "optB88-vdW": [6.6, 7.6, 8.3], "RPBE": [3.9, 5.4, 6.4], "range": [2.7, 2.2, 1.9], "range_without_RPBE": [0.0, 0.0, 0.0]}}}, "in_rev-vdW-DF2": {"apart": {"Ti(CH3CH(CH3)O)2(NH)*": "Ti to 1 N and 4 Ti; O to 1 Ti (×2); N to 1 Ti", "Ti(CH3CH(CH3)O)(NH)*": "Ti to 1 N and 4 Ti; O to 1 Ti; N to 1 Ti", "CH3CH(CH3)O*": "O to 1 Ti"}, "along_the_path": {"before": {"eV_against_the_top_on_the_structures_mesh": -1.7, "parting_Ti1–O23_Å": 1.92, "bonded": "Ti to 1 N and 4 Ti; O to 1 Ti (×2); N to 1 Ti"}, "top": {"eV_against_the_top_on_the_structures_mesh": 0.0, "parting_Ti1–O23_Å": 3.0, "bonded": "Ti to 1 N and 4 Ti; O to 1 Ti; O to 2 Ti; N to 1 Ti"}, "after": {"eV_against_the_top_on_the_structures_mesh": -0.63, "parting_Ti1–O23_Å": 4.82, "bonded": "Ti to 1 N and 4 Ti; O to 1 Ti (×2); N to 1 Ti"}}, "at_the_top": {"bonds_to_the_slab_Å": {"Ti1–N(s)": [1.92], "Ti1–Ti(s)": [2.72, 2.86, 2.94, 3.28], "O12–Ti(s)": [2.16], "O23–Ti(s)": [2.27, 2.28], "N24–Ti(s)": [2.08]}, "own_bonds_Å": {"C2–C6": 1.52, "C6–C8": 1.52, "Ti1–O12": 1.97, "C6–O12": 1.42, "C13–C17": 1.53, "C17–C19": 1.53, "C17–O23": 1.41, "Ti1–N24": 1.85}, "bader_charge_e": -0.82, "bader_charges_e": {"Ti1": 1.59, "C2": 0.01, "C6": 0.54, "C8": 0.02, "O12": -1.19, "C13": -0.02, "C17": 0.56, "C19": 0.02, "O23": -1.14, "N24": -1.35}, "work_function_eV": {"clean": 3.18, "with_it": 2.97}, "d_band_centre_of_the_bonded_atoms_when_clean_eV": 0.79, "moment_of_the_cell_μB": 0.38, "largest_move_of_a_slab_atom_Å": 0.27, "wavenumbers_cm-1": "93i 47 54 68 70 77 84 91 138 154 161 173 188 223 229 262 265 299 318 332 374 382 410 429 462 484 514 519 577 705 812 828 886 891 907 911 946 958 1097 1108 1112 1115 1140 1146 1276 1294 1306 1311 1320 1337 1347 1355 1420 1424 1428 1434 1438 1440 1449 1472 2739 2810 2841 2924 2924 2933 2935 2983 2988 2990 2999 3003 3006 3010 3431", "structure_Å": "Ti1 0.00 0.00 1.91; C2 -2.56 -0.26 4.22; H3 -1.69 0.14 4.77; H4 -2.32 -1.27 3.86; H5 -3.40 -0.32 4.93; C6 -2.91 0.65 3.05; H7 -3.81 0.23 2.54; C8 -3.21 2.08 3.48; H9 -3.48 2.69 2.61; H10 -4.06 2.11 4.19; H11 -2.33 2.53 3.97; O12 -1.84 0.66 2.11; C13 1.43 1.93 3.71; H14 2.12 2.03 4.57; H15 1.79 1.06 3.13; H16 0.42 1.74 4.12; C17 1.40 3.18 2.83; H18 2.43 3.34 2.42; C19 1.00 4.43 3.61; H20 0.99 5.30 2.94; H21 -0.01 4.30 4.03; H22 1.70 4.63 4.43; O23 0.49 2.96 1.77; N24 1.32 -1.27 2.14; H25 1.74 -1.97 2.77; Ti(s) -2.05 0.82 -0.03; Ti(s) 0.95 1.65 -0.03; Ti(s) -1.30 -2.20 -0.14; Ti(s) 1.70 -1.41 0.11; N(s) -0.16 -0.28 0.02; Ti(s) 0.21 4.36 -0.01"}}, "notes": ["Whatever has over nine atoms other than H is in a wider cell than the rest. Each energy is taken against its own cell's clean slab."], "run_times": ["a search for a fragment's poses with the learned potential PET-MAD (145 atoms): 1,170 s on 16 vCPUs (Intel Xeon).", "a search for a step's saddles with the learned potential PET-MAD (145 atoms): 2,469 s on 16 vCPUs (Intel Xeon).", "rev-vdW-DF2 search for a saddle and its ends in our DFT code, with the learned potential PET-MAD choosing the steps, 2 runs (145 atoms): 2,027 to 3,543 s each on 16 vCPUs (AMD EPYC).", "rev-vdW-DF2 relaxation of a slab in our DFT code (120 atoms): 53 s on 16 vCPUs (AMD EPYC).", "rev-vdW-DF2 single point on a slab in our DFT code, with a search for lower electronic states, 3 runs (120 to 145 atoms): 85 to 949 s each on 16 vCPUs (AMD EPYC, Intel Xeon).", "r²SCAN+rVV10 single point on a slab in our DFT code, with a search for lower electronic states, 2 runs (120 to 145 atoms): 297 to 1,034 s each on 16 vCPUs (Intel Xeon).", "optB88-vdW single point on a slab in our DFT code, with a search for lower electronic states, 2 runs (120 to 145 atoms): 63 to 577 s each on 16 vCPUs (AMD EPYC).", "RPBE single point on a slab in our DFT code, with a search for lower electronic states, 2 runs (120 to 145 atoms): 45 to 652 s each on 16 vCPUs (AMD EPYC, Intel Xeon).", "searches for saddles and their ends with a learned potential, and not DFT (145 atoms): 41 s on one shared H100.", "rev-vdW-DF2 force constants of an adsorbate by finite differences in our DFT code, 5 runs (145 atoms): 1,148 to 3,395 s each on 16 vCPUs (AMD EPYC, Intel Xeon)."]}